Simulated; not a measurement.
{"formula": "CrHfSnO6", "space_group": "P-31c", "property": "magnetocrystalline anisotropy and orbital moments", "method": {"name": "r²SCAN with spin–orbit coupling, in the projected form, by second variation", "program": "dft", "known_error": "Our tests hardly cover such a crystal, and so don't give its error. r²SCAN has no unique form for spins that can tilt. On 60 random magnets with small cells, in the DFT code but with older PAW data and coarser k-meshes, the spin–orbit part in its multicollinear form, which we trust less, differed from the projected form's by a median of 21%, and had the other sign for 6. In the projected form, second variation came within 10% of self-consistent runs for 56 of the 58 of those that had both."}, "notes": ["With so heavy an element, second variation can be a third off a self-consistent result.", "The anisotropy is for 0 K, and includes the dipolar energy. We haven't tested the orbital moments against measurements.", "The remaining notes are on the crystal's structure and ground state.", "r²SCAN+U can choose the wrong magnetic order, or give one to a crystal that really has none."], "caution": "Some of these results are doubtful; see the notes after them.", "structure": {"cell": {"a": 5.107, "c": 8.88}, "sites": [["Cr", "2c", "1/3", "2/3", 0.25], ["Hf", "2d", "2/3", "1/3", 0.25], ["Sn", "2b", 0, 0, 0], ["O", "12i", 0.0218, 0.3514, 0.1298]], "relaxed_in": "r²SCAN+U (U = 1 eV on Cr)", "starting_structure": "a calculated one from the Alexandria database"}, "values": {"anisotropy_constant_MJ_per_m3": -0.25, "anisotropy_energy_meV_per_magnetic_atom": -0.16, "easy_plane_at_right_angles_to": "c", "direction_is_clear_of_the_known_error": null, "field_that_turns_it_out_of_the_plane_T": 2.7, "spin_magnetisation_T": 0.23, "orbital_moments_μB": {"spins along c": {"Cr": -0.022}, "spins along [1 −1 0]": {"Cr": -0.034}}}, "ground_state": {"method": "r²SCAN+U", "program": "dft", "energy_above_hull_meV_per_atom": 147, "magnetic_order": "ferromagnetic"}, "notes_on_the_results": {"notes": ["These values may be far off, even in sign, since it is an insulator whose Cr has 2 of one spin's d orbitals, and none of the other's, over 80% full.", "Spin–orbit coupling is added to the collinear state by second variation. In r²SCAN the spin moments within atomic spheres are Cr 1.70 μB. This calculation leaves out the U, so its moments and gap differ from the ground state's. Without spin–orbit coupling, and on a rough k-mesh, the gap is about 0.2 eV.", "The spins come out lying in the plane at right angles to c. Along c they cost 0.159 meV per magnetic atom more, so K = −0.254 MJ/m³, to within about 0.001 from the k-points and their smearing. In our tests on insulators semilocal functionals have missed by as much as this K, so which direction is easiest is in some doubt.", "In meV per magnetic atom, the energy along [1 −1 0] less that along c is made of −0.157 from spin–orbit coupling in second variation and −0.002 from the dipolar fields between the atoms (without a sample's shape). Half the change in each element's spin–orbit energy is Cr −0.205, Hf +0.060, Sn +0.002, O −0.017. That splits what two elements cause together equally between them, and would add up to the first part if second order were exact.", "Orbital moments are means over a site's atoms, projected on orthogonalised (Löwdin) atomic orbitals, in second variation, and positive where parallel to the atom's spin.", "As a magnet it has no easy axis, and so no magnetic hardness.", "The dipolar part is summed over the spin density of the run without spin–orbit coupling. It leaves out each atom's field on itself, taking an atom to be all the points that lie nearest to it. With touching spheres as the atoms, it would be −0.004 meV per magnetic atom, in place of −0.002.", "In its projected form, r²SCAN sees the spin density only along the direction that is being tested, so a tilt of the spins away from that direction has no exchange field.", "The finest k-mesh has 600 points, with a smearing of 0.05 eV. The directions are compared by their free energies at that smearing. The PAW data and the cutoff, of 594 eV, are the defaults of the DFT code.", "The remaining notes are on the crystal's structure and ground state.", "The gap depends on the magnetic order: on the k-points of the final runs in r²SCAN+U, an order with opposed spins at +5.5 meV per Cr has a gap about 0.3 eV wider than the given order's.", "In our tests on oxides of tetravalent or pentavalent Cr, so narrow a gap in r²SCAN with a U was typically a quarter of HSE06's. So it may be several times too narrow, though the only one that we could set against measurement was too wide."]}, "run_times": {"this_property": ["r²SCAN single point (18 atoms, 75 k-points, spin-polarised): 27 s on 4 vCPUs (Intel Xeon).", "NumPy and SciPy, dipolar sum over the spin density: 18 s on 4 vCPUs (Intel Xeon).", "r²SCAN single point with force-theorem magnetic anisotropy, continued from the converged state (18 atoms, 75 k-points, 600-point k-mesh for the non-self-consistent bands, spin-polarised): 3.1 min on 4 vCPUs (Intel Xeon).", "Together these used 15 vCPU-minutes."]}}